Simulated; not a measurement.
{"formula": "Sr2Pd2Al", "space_group": "Fdd2", "property": "surface energy and work function", "of": {"face": "(1 0 0)", "termination": "half a plane of Al, with Sr at 0.85 Å beneath it as cut"}, "method": {"name": "r²SCAN on a slab", "program": "dft", "known_error": "In our r²SCAN tests, work functions were 0.2 eV too low on average and up to 0.7 (37 faces of 16 crystals), and five elements' mean surface energies within 21% of measurement; compounds' are untested."}, "notes": ["The surface stress is rough: in our test on one face of a metal, it went from 0.8 to 1.9 N/m with the mesh and the thickness.", "The cut leaves half of one plane on each side, and a face that ends in a whole plane can have very different values.", "The slab is bare and stoichiometric. A learned potential (PET-OMat) chose its cut and starting positions, from which r²SCAN relaxed it. A reconstruction may have been missed, and no other thickness was tried."], "values": {"surface_energy_J_per_m2": 0.85, "work_function_eV": 2.85, "tensile_surface_stress_averaged_over_directions_N_per_m": 0.9, "outer_atoms_move_out_from_slab_middle_A": {"Al": -0.35}}, "structure": {"cell": {"a": 10.397, "b": 15.699, "c": 6.044}, "sites": [["Sr", "16b", 0.082, 0.2008, 0], ["Pd", "16b", 0.0899, 0.1284, 0.4914], ["Al", "8a", 0, 0, 0.2781]], "relaxed_in": "r²SCAN", "starting_structure": "a measured one from the Crystallography Open Database", "slab": {"atoms": 60, "thickness_A": 15.6, "surface_cell": {"a": 6.04, "b": 15.7, "gamma": 90.0}}}, "ground_state": {"method": "r²SCAN", "program": "dft", "energy_above_hull_meV_per_atom": 0, "magnetic_order": "none"}, "notes_on_the_results": {"notes": ["The cut breaks 12.6 Sr–Al (3.43 to 3.72 Å), 12.6 Sr–Pd (3.16 to 3.34 Å), 10.5 Sr–Sr (3.80 to 3.83 Å), 4.2 Pd–Al (2.54 to 2.57 Å) and 4.2 Pd–Pd (3.01 Å) bonds per nm², for the two new faces together.", "Another cut of this face gives 0.85 J/m², as the mean of its two sides.", "Another cut of this face gives 0.84 J/m², as the mean of its two sides."]}, "run_times": {"this_property": ["The learned potential PET-OMat, first guess at the structure, which DFT may not use (10 atoms): 7 s on 4 vCPUs (Intel Xeon).", "The learned potential PET-OMat, screening and relaxations of candidate slabs, 3 runs (at most 112 atoms): from 40 s (1 face) to 6.3 min (13 faces) on 16 vCPUs (AMD EPYC), summing to 8.2 min.", "r²SCAN relaxation in a fixed cell, 7 runs (cell with vacuum): from 69 s (30 atoms, 30 k-points, 5 steps) to 4.8 min (60 atoms, 16 k-points, 5 steps) on 16 vCPUs (Intel Xeon), summing to 18 min.", "r²SCAN single point, 14 runs: from 18 s (10 atoms, 9×9×9 k-mesh) to 4.2 min (60 atoms, 35 k-points, cell with vacuum) on 16 vCPUs (Intel Xeon), summing to 26 min.", "Together these used 14 vCPU-hours.", "These runs were for 7 cuts of its faces together."]}}